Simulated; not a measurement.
{"formula": "LaFe2In", "space_group": "Pmma", "property": "relaxed structure and formation energy", "method": {"name": "r²SCAN", "program": "dft", "known_error": "On magnetic metals in our tests, it missed measured formation enthalpies by 0.08 eV per atom and volumes by 2% on average. Its competing phases and elements may have used any of our builds. Put on one zero, their energies agreed within 0.13 meV per atom in nine of ten, but about one magnetic run in fifty ended in another state."}, "notes": ["A learned potential took the relaxation's first steps, and DFT finished it. No distortion of lower symmetry was looked for, except any that an order of spins or orbitals brings, so the crystal may be unstable against one.", "The hull is built from a list of measured and predicted phases of these elements, in the same method. Most of those were relaxed by a learned potential and then loosely by DFT, which in a few left the potential's cell as it was.", "In our tests the cohesive energies of 22 transition metals missed by 0.4 eV per atom on average, and a compound carries its elements' errors in proportion.", "The states at the Fermi level are averaged over about 0.1 eV.", "A label such as Fe1 counts that element's sites, in the structure's order.", "The formation energy is relative to double hcp La, ferromagnetic bcc Fe and tetragonal In.", "Our list of phases has no other structure of this formula, so none was compared.", "r²SCAN puts the magnetic metals Cr, Fe and Co too low in energy beside many of their compounds, so one that has been made can seem unstable, most of all where that element is among its competing phases. In our tests, the formation energies of CoSb, Co₂P, Zr₂Co, HfCo₂, FeGe, FeSi and Cr₃Si lay about 0.1 to 0.2 eV per atom above measured ones, but those of Pt's alloys with Cr or Fe (CrPt₃, FePt, FePt₃ and Fe₃Pt) lay about as far below.", "r²SCAN can give a metal moments that are too large, or that the real one lacks, and can choose the wrong order."], "caution": "Some of these results are doubtful; see the notes after them.", "structure": {"cell": {"a": 5.319, "b": 4.079, "c": 7.645}, "sites": [["La", "2e", 0.25, 0, 0.3088], ["Fe", "2b", 0, 0.5, 0], ["Fe", "2e", 0.25, 0, 0.9283], ["In", "2f", 0.25, 0.5, 0.6804]], "relaxed_in": "r²SCAN", "before_relaxation": {"source": "a calculated one from the Alexandria database", "space_group": "Pmma", "cell": {"a": 5.252, "b": 4.062, "c": 7.581}, "sites": [["La", "2e", 0.25, 0, 0.2998], ["Fe", "2b", 0, 0.5, 0], ["Fe", "2e", 0.25, 0, 0.9287], ["In", "2f", 0.25, 0.5, 0.675]]}}, "values": {"formation_energy_eV_per_atom": -0.171, "energy_above_hull_meV_per_atom": 159, "cohesive_energy_eV_per_atom": 4.09, "band_gap_eV": 0.0, "states_at_fermi_level_per_eV_per_atom": 0.78, "unenhanced_sommerfeld_coefficient_mJ_per_K2_per_mol_of_atoms": 1.85, "density_g_per_cm3": 7.32, "volume_Å3_per_atom": 20.73, "magnetic_order": "ferromagnetic", "kind_of_order_is_decided_in_this_method": false, "net_moment_μB_per_formula_unit": 4.35, "dimensions_of_bonding": 3, "is_polar": false, "nearest_neighbours_Å": {"Fe–Fe": 2.5, "Fe–In": 2.78, "La–Fe": 2.91}, "neighbours": {"La": "7 Fe (1 at 2.91, 2 at 3.22 and 4 at 3.39 Å), 6 In (4 at 3.35 and 2 at 3.50 Å) and 2 La at 3.95 Å", "Fe1": "6 Fe (4 at 2.50 and 2 at 2.66 Å), 2 In at 2.78 Å and 4 La at 3.39 Å [icosahedron]", "Fe2": "6 Fe (4 at 2.50 and 2 at 2.88 Å), 2 In at 2.78 Å and 3 La (1 at 2.91 and 2 at 3.22 Å)", "In": "4 Fe at 2.78 Å and 6 La (4 at 3.35 and 2 at 3.50 Å)"}, "shortest_distances_of_other_pairs_Å": {"In–In": 3.83}, "lowest_mixture_of_other_formulas": [{"formula": "LaIn", "space_group": "I4/mmm", "share_of_atoms": 0.5, "formation_energy_eV_per_atom": -0.66, "structure_is_from": "our own calculations"}, {"formula": "Fe", "share_of_atoms": 0.5}], "energy_above_that_mixture_meV_per_atom": 159}, "notes_on_the_results": {"notes": ["The relaxed crystal is itself among the listed phases, one built by analogy with a form of LaNi₂In.", "The magnetic order is undecided, since the lowest states are too close to rank with confidence."]}, "run_times": {"relaxation_and_ground_state": ["The learned potential PET-OMat, first guess at the structure, which DFT may not use (8 atoms): 8 s on 4 vCPUs (AMD EPYC).", "r²SCAN single point, 11 runs (8 atoms): from 10 s (210 k-points, light settings) to 25 s (210 k-points, spin-polarised, light settings) on 4 vCPUs (AMD EPYC), summing to 2.9 min.", "r²SCAN single point, 17 runs (spin-polarised): from 10 s (16 atoms, 112 k-points, light settings) to 39 s (16 atoms, 128 k-points, light settings) on 16 vCPUs (AMD EPYC), summing to 5.0 min.", "r²SCAN relaxation, 4 runs (spin-polarised): from 11 s (8 atoms, 240 k-points, 2 steps) to 38 s (16 atoms, 280 k-points, 5 steps) on 16 vCPUs (AMD EPYC), summing to 97 s.", "r²SCAN single point with band energies (8 atoms, 560 k-points, bands at 240 k-points, spin-polarised): 21 s on 16 vCPUs (AMD EPYC).", "Together these used 2.0 vCPU-hours."]}}